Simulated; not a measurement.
{"formula": "Rb3Rh2IrSe6", "space_group": "C2/m", "property": "relaxed structure and formation energy", "method": {"name": "r²SCAN", "program": "dft", "known_error": "On compounds other than oxides and halides in our tests, it missed measured formation enthalpies by 0.06 eV per atom and volumes by 1.6% on average. Its competing phases and elements may have used any of our builds. Put on one zero, their energies agreed within 0.13 meV per atom in nine of ten, but about one magnetic run in fifty ended in another state."}, "notes": ["A learned potential took the relaxation's first steps, and DFT finished it. No distortion of lower symmetry was looked for, except any that an order of spins or orbitals brings, so the crystal may be unstable against one.", "The values with spin–orbit coupling rest on a further run, with no atom moved. All the others leave it out.", "The hull is built from a list of measured and predicted phases of these elements, in the same method. Most of those were relaxed by a learned potential and then loosely by DFT, which in a few left the potential's cell as it was.", "In our tests the cohesive energies of 22 transition metals missed by 0.4 eV per atom on average, and a compound carries its elements' errors in proportion.", "A label such as Rb1 counts that element's sites, in the structure's order.", "The formation energy is relative to bcc Rb, fcc Rh, fcc Ir and trigonal Se.", "Our list of phases has no other structure of this formula, so none was compared."], "structure": {"cell": {"a": 6.728, "b": 11.653, "c": 7.71, "beta": 106.93}, "sites": [["Rb", "2a", 0, 0, 0], ["Rb", "4g", 0, 0.3332, 0], ["Rh", "4h", 0, 0.1667, 0.5], ["Ir", "2d", 0, 0.5, 0.5], ["Se", "4i", 0.221, 0, 0.6618], ["Se", "8j", 0.2205, 0.3335, 0.6617]], "relaxed_in": "r²SCAN", "before_relaxation": {"source": "a calculated one from the Alexandria database", "space_group": "C2/m", "cell": {"a": 6.824, "b": 11.818, "c": 7.689, "beta": 107.2}, "sites": [["Rb", "2a", 0, 0, 0], ["Rb", "4g", 0, 0.3331, 0], ["Rh", "4h", 0, 0.1666, 0.5], ["Ir", "2d", 0, 0.5, 0.5], ["Se", "4i", 0.2204, 0, 0.6595], ["Se", "8j", 0.2195, 0.3336, 0.6594]]}}, "values": {"formation_energy_eV_per_atom": -0.807, "energy_above_hull_meV_per_atom": 0, "cohesive_energy_eV_per_atom": 3.76, "band_gap_eV": 1.06, "gap_is_direct": false, "least_direct_gap_eV": 1.25, "density_g_per_cm3": 6.48, "volume_Å3_per_atom": 24.1, "magnetic_order": "none", "formation_energy_with_spin_orbit_eV_per_atom": -0.805, "band_gap_with_spin_orbit_eV": 1.01, "least_direct_gap_with_spin_orbit_eV": 1.17, "dimensions_of_bonding": 3, "is_polar": false, "nearest_neighbours_Å": {"Ir–Se": 2.54, "Rh–Se": 2.54, "Rb–Se": 3.35}, "neighbours": {"Rb1": "6 Se (4 at 3.35 and 2 at 3.36 Å)", "Rb2": "6 Se (4 at 3.35 and 2 at 3.36 Å)", "Rh": "6 Se at 2.54 Å [RhSe₆ octahedron, angles 80 to 100°]", "Ir": "6 Se at 2.54 Å [IrSe₆ octahedron, angles 80 to 100°]", "Se1": "1 Ir at 2.54 Å, 2 Rh at 2.54 Å and 3 Rb (2 at 3.35 and 1 at 3.36 Å)", "Se2": "1 Ir at 2.54 Å, 2 Rh at 2.54 Å and 3 Rb (2 at 3.35 and 1 at 3.36 Å)"}, "shortest_distances_of_other_pairs_Å": {"Rb–Rb": 3.88, "Rh–Rh": 3.88, "Rh–Ir": 3.88}, "lowest_mixture_of_other_formulas": [{"formula": "RbRhSe2", "space_group": "R-3m", "share_of_atoms": 0.667, "formation_energy_eV_per_atom": -0.841, "structure_is_from": "Alexandria"}, {"formula": "Rb2Ir3Se6", "space_group": "C2/m", "share_of_atoms": 0.275, "formation_energy_eV_per_atom": -0.657, "structure_is_from": "Alexandria"}, {"formula": "Rb2Se", "space_group": "Fm-3m", "share_of_atoms": 0.05, "formation_energy_eV_per_atom": -1.261, "structure_is_from": "the Materials Project"}, {"formula": "Ir", "share_of_atoms": 0.008}], "energy_above_that_mixture_meV_per_atom": -3}, "notes_on_the_results": {"notes": ["Through its 6 Se, Rh shares edges with 3 Rh and 3 Ir. Through its 6 Se, Ir shares edges with 6 Rh. That count leaves out Rb.", "No moments survive from a start with parallel spins.", "The band gap is indirect, from a point near k = (0.14, 0.43, 0.32) to a point near k = (0.24, 0.76, 0.19). At their nearest, the two edges' k-points lie 0.22 Å⁻¹ apart. The least direct gap lies at a point near k = (0.21, 0.7, 0.2). Here k is in the reciprocal axes of the conventional cell.", "At its size, the gap in r²SCAN is typically 20 to 40% too narrow, by our tests, and can be under half the real one."]}, "run_times": {"relaxation_and_ground_state": ["The learned potential PET-MAD, first guess at the structure, which DFT may not use (12 atoms): 19 s on 4 vCPUs (AMD EPYC).", "r²SCAN single point, 2 runs (12 atoms): 15 s (3×3×3 k-mesh) and 39 s (32 k-points, spin-polarised) on 4 vCPUs (Intel Xeon).", "r²SCAN single point (12 atoms, 180 k-points): 15 s on 16 vCPUs (AMD EPYC).", "r²SCAN relaxation (12 atoms, 32 k-points, 5 steps): 35 s on 4 vCPUs (Intel Xeon).", "r²SCAN single point with band energies, 3 runs (12 atoms, 32 k-points): from 11 s (bands at 85 k-points) to 26 s (bands at 78 k-points) on 16 vCPUs, summing to 52 s.", "r²SCAN+SOC single point with band energies (12 atoms, 3×3×3 k-mesh, bands at 14 k-points): 10 s on 16 vCPUs (AMD EPYC).", "Together these used 28 vCPU-minutes."]}}